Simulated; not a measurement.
{"formula": "MoC4O4F6", "space_group": "P-1", "property": "electric field gradients and quadrupole couplings", "method": {"name": "r²SCAN+U+rVV10 (U = 2.7 eV on Mo)", "program": "dft", "known_error": "In our tests on 74 crystals, none a known magnet or with a U, 83 quadrupole couplings lay typically 10% from the measured ones, but small ones can be far off, and in four salts with nearly degenerate d orbitals Fe's Mössbauer splittings were mostly 1.6 to 3 times too large."}, "notes": ["The gradients are for atoms at rest. Vzz is the tensor's principal value of largest size. A coupling is the size of eQVzz/h, for the isotope's tabulated quadrupole moment Q (Stone, IAEA, INDC(NDS)-0833, 2021). A site's number counts its element's sites in the structure's order.", "The gradients are those of the magnetic state, whose order, uneven filling of the orbitals or slight distortion can give a site a gradient or an asymmetry that the structure's symmetry forbids. Where it makes a site's atoms differ, the largest is given. An NQR line leaves out the hyperfine field of that order, which would split it.", "The remaining notes are on the crystal's structure and ground state.", "r²SCAN+U+rVV10 can choose the wrong magnetic order, or give one to a crystal that really has none."], "caution": "Some of these results are doubtful; see the notes after them.", "values": {"sites": {"Mo": {"Vzz_1e21_V_per_m2": -4.11, "asymmetry": 0.9, "isotope": "95Mo", "quadrupole_coupling_size_MHz": 2.19, "highest_NQR_line_MHz": 0.587}, "C1": {"Vzz_1e21_V_per_m2": 3.15, "asymmetry": 0.36}, "C2": {"Vzz_1e21_V_per_m2": -3.73, "asymmetry": 0.08}, "C3": {"Vzz_1e21_V_per_m2": 3.15, "asymmetry": 0.45}, "C4": {"Vzz_1e21_V_per_m2": -3.62, "asymmetry": 0.1}, "O1": {"Vzz_1e21_V_per_m2": -11.7, "asymmetry": 0.61, "Vzz_axis": "at 82° to its shortest bond (to C)", "isotope": "17O", "quadrupole_coupling_size_MHz": 7.24, "highest_NQR_line_MHz": 2.04}, "O2": {"Vzz_1e21_V_per_m2": -11.1, "asymmetry": 0.78, "Vzz_axis": "at 82° to its shortest bond (to C)", "isotope": "17O", "quadrupole_coupling_size_MHz": 6.84, "highest_NQR_line_MHz": 1.88}, "O3": {"Vzz_1e21_V_per_m2": -11.4, "asymmetry": 0.73, "Vzz_axis": "at 81° to its shortest bond (to C)", "isotope": "17O", "quadrupole_coupling_size_MHz": 7.07, "highest_NQR_line_MHz": 1.96}, "O4": {"Vzz_1e21_V_per_m2": 10.1, "asymmetry": 0.85, "Vzz_axis": "towards a neighbouring C", "isotope": "17O", "quadrupole_coupling_size_MHz": 6.28, "highest_NQR_line_MHz": 1.7}, "F1": {"Vzz_1e21_V_per_m2": 27.4, "asymmetry": 0.01}, "F2": {"Vzz_1e21_V_per_m2": 27.4, "asymmetry": 0.04}, "F3": {"Vzz_1e21_V_per_m2": 27.8, "asymmetry": 0.02}, "F4": {"Vzz_1e21_V_per_m2": 27.3, "asymmetry": 0.03}, "F5": {"Vzz_1e21_V_per_m2": 27.7, "asymmetry": 0.04}, "F6": {"Vzz_1e21_V_per_m2": 27.5, "asymmetry": 0.06}}}, "structure": {"cell": {"a": 5.689, "b": 7.86, "c": 8.693, "alpha": 85.79, "beta": 83.55, "gamma": 79.98}, "sites": [["Mo", "2i", 0.1737, 0.076, 0.4498], ["C", "2i", 0.0344, 0.8498, 0.2287], ["C", "2i", 0.0403, 0.7701, 0.071], ["C", "2i", 0.3031, 0.7342, 0.6278], ["C", "2i", 0.4825, 0.5956, 0.7084], ["O", "2i", 0.0872, 0.7201, 0.6426], ["O", "2i", 0.1266, 0.1886, 0.6702], ["O", "2i", 0.1892, 0.9422, 0.2417], ["O", "2i", 0.398, 0.8554, 0.5557], ["F", "2i", 0.1379, 0.6024, 0.0817], ["F", "2i", 0.1734, 0.8482, 0.9593], ["F", "2i", 0.1794, 0.2171, 0.9717], ["F", "2i", 0.3416, 0.4764, 0.3964], ["F", "2i", 0.3804, 0.4713, 0.7838], ["F", "2i", 0.413, 0.3259, 0.1925]], "relaxed_in": "r²SCAN+U+rVV10 (U = 2.7 eV on Mo)", "starting_structure": "a measured one from the Crystallography Open Database"}, "ground_state": {"method": "r²SCAN+U+rVV10", "program": "dft", "energy_above_hull_meV_per_atom": 277, "magnetic_order": "antiferromagnetic"}, "notes_on_the_results": {"notes": ["By Löwdin's projections, O1's p orbital along the axis of Vzz holds 1.78 electrons, and the two across it 1.50 each on average; O2's p orbital along the axis of Vzz holds 1.78 electrons, and the two across it 1.51 each on average; O3's p orbital along the axis of Vzz holds 1.78 electrons, and the two across it 1.51 each on average. These counts move charge from anions to cations, so they compare only between sites with like neighbours, and to about 0.03 electron. In our tests such counts followed large changes of a gradient, but not always those of about 10%.", "Where the asymmetry is near 1, Vzz's sign and axis say little.", "The remaining notes are on the crystal's structure and ground state.", "Its volume ends 6% smaller than in the measured structure from which it began. The calculation leaves out thermal and zero-point expansion.", "The gap in r²SCAN+U+rVV10 may be too narrow, but a U on Mo or W can also open a gap in a crystal that is really a metal.", "A U works against bonds between atoms of Mo or W, and favours moments in their place: in our tests with r²SCAN, it removed the pairs of MoO₂'s measured structure, and took the real La₂Mo₂O₇ from 9 to 67 meV per atom above the hull. This crystal has such bonds, so its energy above the hull is probably too high. Here such atoms have moments and lie near enough to bond, so those moments, the structure and any gap may be false."]}, "run_times": {"this_property": ["r²SCAN+U+rVV10 single point with electric field gradients (60 atoms, 60 k-points, spin-polarised): 2.2 min on 16 vCPUs (AMD EPYC).", "r²SCAN+U+rVV10 single point (60 atoms, 60 k-points, spin-polarised): 3.2 min on 16 vCPUs (AMD EPYC).", "Together these used 87 vCPU-minutes."]}}